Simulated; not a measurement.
{"material": "AgMg(110) on ZrO₂(101) (tetragonal zirconia structure)", "family": "metal films on oxides and halides", "design": {"metal": "AgMg(110)", "substrate": "t-ZrO2(101)"}, "interface": "AgMg(110) on ZrO₂(101) (tetragonal zirconia structure)", "metal_structure": "caesium chloride", "model": "A clean film on a clean face, at 0 K. It is strained to a common cell with at least six of its atoms to a layer, and never to a smaller one or a multiple of that, even where the two lattices match, so it usually meets the face at many different sites. The work of adhesion is the work to part them, or twice the metal's surface energy if that is less. The contact angle follows from it by the Young–Dupré equation.", "method": "r²SCAN+rVV10 with PAW at 450 eV, in the DFT code. The learned potential PET-MAD searched for the face's reconstruction and the film's placing, and DFT relaxed the lowest that it found, with the ceramic's lower half held and the film's outer layers rigid. There is no dipole correction. Each material's crystal and surface energy, and an insulator's band edges, were calculated once beforehand, and aren't among this design's timed runs.", "check_against_measurements": {"summary": "The work of adhesion was compared with published wetting, mostly read at second hand (Harding 1970, Ogino 1973, Li 1992, Gladkikh 2015, and others). Nearly all is of liquid drops, whose works were divided by 0.78, the median ratio of the liquids' measured tensions to the calculated surface energies. On 46 pairs, changes were 0.73 J/m² off, against 0.84 for predicting none, but changes of substrate alone were no better than predicting none, and Fe, Co and Ni on silica came out about 1 J/m² too low. So the least change is supported only for a change of metal. A single contact angle, fitted to all pairs, does better, at 0.60. Pairs that reacted in the laboratory were left out, though some are allowed here, such as Ti on MgO. The angle was not scored, and the height and the barrier are unchecked. Three pairs that were found later, on Y₂O₃ and BaTiO₃, were missed by 0.4 to 0.6 J/m², and leave those figures nearly as they are. Only 16 of the listed crystals were compared, so the rest are unchecked, as are films of Sb, Bi and compounds.", "properties": {"work of adhesion": {"bar": "missed, with an error in a change of 0.73 J/m² where at most 0.45 was allowed, and 73% of signs right where 80% were needed", "least_change_taken_as_resolved": "0.8 J/m²"}}, "failed": {"a work of adhesion's change between two substrates": "an error in a change of 0.68 J/m², against a bar of 0.45 and 0.60 for predicting no change"}}, "warnings": ["The film is perfectly ordered, and none of its elements is let gather at a face. Its contact angle is only formal."], "work_of_adhesion_J_per_m2": 0.95, "work_to_part_J_per_m2": 0.95, "work_to_part_before_sides_relax_J_per_m2": 1.42, "work_to_part_by_PET_MAD_J_per_m2": 0.83, "given_back_as_sides_relax_J_per_m2": {"film": 0.1, "ceramic": 0.37}, "contact_angle_degrees": 97, "metal_surface_energy_J_per_m2": 1.09, "ceramic_surface_energy_mean_of_both_faces_J_per_m2": 1.48, "first_layer_above_highest_ceramic_atom_angstrom": 1.97, "first_layer_to_nearest_ceramic_atom": {"Ag–O": {"least_angstrom": 2.85, "mean_angstrom": 2.94, "film_atoms": 6, "film_atoms_near_the_least": 5, "near_means_within_angstrom": 0.35}, "Ag–Zr": {"least_angstrom": 2.97, "mean_angstrom": 3.36, "film_atoms": 6, "film_atoms_near_the_least": 1, "near_means_within_angstrom": 0.35}, "Mg–O": {"least_angstrom": 2.01, "mean_angstrom": 2.14, "film_atoms": 6, "film_atoms_near_the_least": 6, "near_means_within_angstrom": 0.35}, "Mg–Zr": {"least_angstrom": 3.0, "mean_angstrom": 3.31, "film_atoms": 6, "film_atoms_near_the_least": 3, "near_means_within_angstrom": 0.35}}, "in_the_top_angstrom_of_a_cell_of_the_bare_face": "2 O and 2 Zr", "area_angstrom2": 90.9, "film_principal_strains": [0.0305, -0.0386], "angle_as_laid_between_film_shortest_in_plane_bond_and_face_shortest_repeat_degrees": 33.4, "k_mesh": [4, 2, 1], "electron_barrier_with_HSE06_edges_eV": 1.1, "ceramic_HSE06_gap_on_its_mesh_eV": 5.71, "barrier_range_over_the_middle_atoms_eV": 0.75, "barrier_definition": "The bulk's HSE06 conduction edge, lined up on the electrostatic potential at the slab's middle atoms, less the slab's r²SCAN+rVV10 Fermi level. The range is the span of those atoms' line-ups. That span is between single sites of a thin, relaxed slab, and isn't the mean's error. In 173 test designs the innermost atoms alone moved the mean by at most about 0.25 eV.", "bulk_HSE06_and_r2SCAN_edges_seconds_on_16_CPUs": 43, "crystals": ["AgMg is indexed in Pm-3m, with a = 3.288 Å, as DFT relaxed it. It started from the Crystallography Open Database's entry 1509456, which PET-MAD relaxed first."], "structure_relaxed_by_PET_MAD": {"cell_angstrom": [[-6.321, 0.0, 0.0], [0.0, -14.374, 0.0], [0.0, 0.0, 27.93]], "elements": ["O", "O", "O", "O", "O", "O", "O", "O", "Zr", "Zr", "Zr", "Zr", "Zr", "Zr", "Zr", "Zr", "O", "O", "O", "O", "O", "O", "O", "O", "O", "O", "O", "O", "O", "O", "O", "O", "Zr", "Zr", "Zr", "Zr", "Zr", "Zr", "Zr", "Zr", "O", "O", "O", "O", "O", "O", "O", "O", "O", "O", "O", "O", "O", "O", "O", "O", "Zr", "Zr", "Zr", "Zr", "Zr", "Zr", "Zr", "Zr", "O", "O", "O", "O", "O", "O", "O", "O", "Mg", "Mg", "Mg", "Mg", "Mg", "Mg", "Ag", "Ag", "Ag", "Ag", "Ag", "Ag", "Mg", "Mg", "Mg", "Mg", "Mg", "Mg", "Ag", "Ag", "Ag", "Ag", "Ag", "Ag", "Mg", "Mg", "Mg", "Mg", "Mg", "Mg", "Ag", "Ag", "Ag", "Ag", "Ag", "Ag", "Mg", "Mg", "Mg", "Mg", "Mg", "Mg", "Ag", "Ag", "Ag", "Ag", "Ag", "Ag"], "positions_angstrom": [[-1.021, -8.796, 5.5], [-1.021, -5.202, 5.5], [-1.021, -1.609, 5.5], [-1.021, -12.389, 5.5], [-4.515, -10.736, 5.751], [-4.515, -7.143, 5.751], [-4.515, -3.549, 5.751], [-4.515, -14.33, 5.751], [-5.489, -8.908, 6.36], [-5.489, -5.314, 6.36], [-5.489, -1.721, 6.36], [-5.489, -12.501, 6.36], [-2.247, -10.854, 6.455], [-2.247, -7.261, 6.455], [-2.247, -3.668, 6.455], [-2.247, -0.074, 6.455], [-3.082, -8.99, 7.049], [-3.082, -5.397, 7.049], [-3.082, -1.803, 7.049], [-3.082, -12.584, 7.049], [-0.366, -10.671, 7.276], [-0.366, -7.078, 7.276], [-0.366, -3.484, 7.276], [-0.366, -14.265, 7.276], [-5.256, -8.886, 8.438], [-5.256, -5.293, 8.438], [-5.256, -1.7, 8.438], [-5.256, -12.48, 8.438], [-2.499, -10.78, 8.737], [-2.499, -7.187, 8.737], [-2.499, -3.594, 8.737], [-2.499, 0.0, 8.737], [-3.353, -8.984, 9.327], [-3.353, -5.39, 9.327], [-3.353, -1.797, 9.327], [-3.353, -12.577, 9.327], [-0.192, -10.78, 9.327], [-0.192, -7.187, 9.327], [-0.192, -3.594, 9.327], [-0.192, 0.0, 9.327], [-1.046, -8.981, 10.033], [-1.072, -5.377, 9.767], [-1.04, -1.771, 10.037], [-1.061, -12.565, 10.066], [-4.687, -10.677, 10.259], [-4.578, -7.149, 10.225], [-4.582, -3.495, 10.232], [-4.688, -14.304, 10.264], [-3.178, -9.08, 11.479], [-3.079, -5.341, 11.477], [-3.172, -1.574, 11.471], [-3.308, -12.501, 11.371], [-0.443, -10.721, 11.883], [-0.463, -7.101, 11.697], [-0.462, -3.643, 11.697], [-0.447, -0.002, 11.896], [-1.282, -8.86, 12.294], [-1.247, -5.374, 12.613], [-1.278, -1.879, 12.281], [-1.416, -12.547, 12.234], [-4.492, -10.728, 12.336], [-4.38, -7.106, 12.234], [-4.392, -3.615, 12.241], [-4.5, -14.343, 12.342], [-5.296, -8.78, 13.087], [-5.291, -5.365, 12.844], [-5.304, -1.932, 13.078], [-5.364, -12.532, 13.126], [-2.724, -11.103, 13.384], [-2.57, -7.281, 13.228], [-2.581, -3.393, 13.225], [-2.744, -13.911, 13.388], [-8.806, -7.572, 15.206], [-8.812, -3.094, 15.202], [-9.071, -12.507, 14.945], [-5.777, -7.98, 15.103], [-5.772, -2.685, 15.105], [-5.793, -12.524, 15.154], [-7.42, -10.107, 15.512], [-7.152, -5.328, 15.528], [-7.421, -0.551, 15.504], [-10.467, -10.126, 15.708], [-10.63, -5.33, 15.562], [-10.47, -0.524, 15.704], [-8.898, -10.076, 17.872], [-8.909, -5.314, 17.749], [-8.898, -0.55, 17.869], [-5.804, -10.15, 17.809], [-5.733, -5.309, 17.887], [-5.805, -0.478, 17.804], [-7.301, -7.678, 17.633], [-7.305, -2.947, 17.622], [-7.466, -12.502, 17.352], [-10.521, -7.722, 17.46], [-10.516, -2.912, 17.466], [-10.466, -12.506, 17.474], [-8.918, -7.693, 20.105], [-8.918, -2.901, 20.105], [-8.918, -12.484, 20.105], [-5.758, -7.693, 20.105], [-5.758, -2.901, 20.105], [-5.758, -12.484, 20.105], [-7.338, -10.088, 20.105], [-7.338, -5.297, 20.105], [-7.338, -0.506, 20.105], [-10.499, -10.088, 20.105], [-10.499, -5.297, 20.105], [-10.499, -0.506, 20.105], [-8.918, -10.088, 22.43], [-8.918, -5.297, 22.43], [-8.918, -0.506, 22.43], [-5.758, -10.088, 22.43], [-5.758, -5.297, 22.43], [-5.758, -0.506, 22.43], [-7.338, -7.693, 22.43], [-7.338, -2.901, 22.43], [-7.338, -12.484, 22.43], [-10.499, -7.693, 22.43], [-10.499, -2.901, 22.43], [-10.499, -12.484, 22.43]]}, "structure_relaxed_by_DFT": {"cell_angstrom": [[-6.321, 0.0, 0.0], [0.0, -14.374, 0.0], [0.0, 0.0, 27.93]], "elements": ["O", "O", "O", "O", "O", "O", "O", "O", "Zr", "Zr", "Zr", "Zr", "Zr", "Zr", "Zr", "Zr", "O", "O", "O", "O", "O", "O", "O", "O", "O", "O", "O", "O", "O", "O", "O", "O", "Zr", "Zr", "Zr", "Zr", "Zr", "Zr", "Zr", "Zr", "O", "O", "O", "O", "O", "O", "O", "O", "O", "O", "O", "O", "O", "O", "O", "O", "Zr", "Zr", "Zr", "Zr", "Zr", "Zr", "Zr", "Zr", "O", "O", "O", "O", "O", "O", "O", "O", "Mg", "Mg", "Mg", "Mg", "Mg", "Mg", "Ag", "Ag", "Ag", "Ag", "Ag", "Ag", "Mg", "Mg", "Mg", "Mg", "Mg", "Mg", "Ag", "Ag", "Ag", "Ag", "Ag", "Ag", "Mg", "Mg", "Mg", "Mg", "Mg", "Mg", "Ag", "Ag", "Ag", "Ag", "Ag", "Ag", "Mg", "Mg", "Mg", "Mg", "Mg", "Mg", "Ag", "Ag", "Ag", "Ag", "Ag", "Ag"], "positions_angstrom": [[-1.021, -8.796, 5.5], [-1.021, -5.202, 5.5], [-1.021, -1.609, 5.5], [-1.021, -12.389, 5.5], [-4.515, -10.736, 5.751], [-4.515, -7.143, 5.751], [-4.515, -3.549, 5.751], [-4.515, -14.33, 5.751], [-5.489, -8.908, 6.36], [-5.489, -5.314, 6.36], [-5.489, -1.721, 6.36], [-5.489, -12.501, 6.36], [-2.247, -10.854, 6.455], [-2.247, -7.261, 6.455], [-2.247, -3.668, 6.455], [-2.247, -0.074, 6.455], [-3.082, -8.99, 7.049], [-3.082, -5.397, 7.049], [-3.082, -1.803, 7.049], [-3.082, -12.584, 7.049], [-0.366, -10.671, 7.276], [-0.366, -7.078, 7.276], [-0.366, -3.484, 7.276], [-0.366, -14.265, 7.276], [-5.256, -8.886, 8.438], [-5.256, -5.293, 8.438], [-5.256, -1.7, 8.438], [-5.256, -12.48, 8.438], [-2.499, -10.78, 8.737], [-2.499, -7.187, 8.737], [-2.499, -3.594, 8.737], [-2.499, 0.0, 8.737], [-3.353, -8.984, 9.327], [-3.353, -5.39, 9.327], [-3.353, -1.797, 9.327], [-3.353, -12.577, 9.327], [-0.192, -10.78, 9.327], [-0.192, -7.187, 9.327], [-0.192, -3.594, 9.327], [-0.192, 0.0, 9.327], [-1.067, -8.976, 9.926], [-1.067, -5.378, 9.779], [-1.06, -1.778, 9.939], [-1.065, -12.565, 9.996], [-4.674, -10.682, 10.229], [-4.585, -7.151, 10.201], [-4.586, -3.509, 10.205], [-4.673, -14.321, 10.236], [-3.164, -9.054, 11.45], [-3.074, -5.349, 11.431], [-3.165, -1.624, 11.444], [-3.285, -12.506, 11.333], [-0.49, -10.721, 11.779], [-0.496, -7.139, 11.648], [-0.492, -3.613, 11.647], [-0.494, -0.008, 11.791], [-1.28, -8.884, 12.326], [-1.231, -5.379, 12.497], [-1.277, -1.866, 12.306], [-1.406, -12.549, 12.221], [-4.485, -10.732, 12.309], [-4.373, -7.13, 12.224], [-4.381, -3.598, 12.228], [-4.497, -14.348, 12.318], [-5.323, -8.818, 12.988], [-5.31, -5.368, 12.707], [-5.323, -1.899, 12.982], [-5.385, -12.537, 13.024], [-2.746, -11.103, 13.329], [-2.571, -7.259, 13.212], [-2.577, -3.43, 13.205], [-2.77, -13.92, 13.332], [-8.838, -7.571, 15.194], [-8.835, -3.097, 15.185], [-9.064, -12.51, 14.911], [-5.784, -7.975, 15.117], [-5.774, -2.678, 15.097], [-5.812, -12.524, 15.075], [-7.408, -10.129, 15.427], [-7.147, -5.338, 15.442], [-7.414, -0.537, 15.418], [-10.48, -10.148, 15.631], [-10.653, -5.327, 15.488], [-10.473, -0.509, 15.633], [-8.898, -10.071, 17.791], [-8.908, -5.318, 17.66], [-8.895, -0.561, 17.793], [-5.808, -10.163, 17.739], [-5.75, -5.313, 17.808], [-5.808, -0.473, 17.733], [-7.305, -7.68, 17.604], [-7.305, -2.956, 17.593], [-7.462, -12.506, 17.341], [-10.528, -7.723, 17.489], [-10.524, -2.911, 17.487], [-10.463, -12.508, 17.456], [-8.921, -7.699, 20.021], [-8.921, -2.908, 20.021], [-8.921, -12.491, 20.021], [-5.76, -7.699, 20.021], [-5.76, -2.908, 20.021], [-5.76, -12.491, 20.021], [-7.34, -10.095, 20.021], [-7.34, -5.304, 20.021], [-7.34, -0.512, 20.021], [-10.501, -10.095, 20.021], [-10.501, -5.304, 20.021], [-10.501, -0.512, 20.021], [-8.921, -10.095, 22.346], [-8.921, -5.304, 22.346], [-8.921, -0.512, 22.346], [-5.76, -10.095, 22.346], [-5.76, -5.304, 22.346], [-5.76, -0.512, 22.346], [-7.34, -7.699, 22.346], [-7.34, -2.908, 22.346], [-7.34, -12.491, 22.346], [-10.501, -7.699, 22.346], [-10.501, -2.908, 22.346], [-10.501, -12.491, 22.346]]}, "run_times": ["search of a film's placings with PET-MAD (120 atoms): 99 s on 16 vCPUs (AMD EPYC).", "r²SCAN+rVV10 relaxation of a slab, 5 runs (48 to 120 atoms): 60 to 338 s each on 16 vCPUs (AMD EPYC, Intel Xeon).", "r²SCAN+rVV10 levels of a slab (120 atoms): 86 s on 16 vCPUs (Intel Xeon)."]}